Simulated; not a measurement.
{"property": "XPS core-level shifts at a defect", "host": "rutile GeO₂", "formula": "GeO2", "space_group": "P4_2/mnm", "defect": "Sc on a site of Ge", "symbol": "Sc_Ge(-1)", "charge": -1, "series": ["Core-level shifts of the host's atoms around a guest on a site of Ge in rutile GeO₂"], "method": "Every value is calculated by DFT, and not measured, in the plane-wave PAW program VASP 6.6.1. The cell has 144 sites, on a lattice from r²SCAN in our DFT code, with one mean-value k-point, a cutoff of 410 eV, a finer grid for the density than usual and the PAW files Ge_d_GW, O and Sc_sv. The start is the lowest state of this charge in an earlier search of many sites, shapes and spins, in r²SCAN and HSE06. Its relaxation is in the meta-GGA r²SCAN, as a closed shell. That state's bonds, charges and core levels are used to choose at most three atoms, within 5.5 Å of the defect. On that structure, r²SCAN, the screened hybrid HSE06 and the GGA PBEsol give each one's binding energy as the difference of two total energies (ΔSCF), without and with a whole core hole. Its electron leaves the cell, the valence electrons relax, and the atoms and the other core electrons are held. The hole has no spin, and there is no spin–orbit coupling. Such an energy holds a constant of the PAW file, so only its shift is given, from a reference in the same supercell. Our own code aligns each cell with the perfect one by its far atoms' core levels, and takes out the potential of a charged defect's images, as Kumagai and Oba's point charges (Phys. Rev. B 89, 195205) in the crystal's calculated static permittivity. Bader charges are from critic2, with the smooth valence density summed in the whole density's basins, so they can differ from all-electron ones. The warm-ups start from neutral atoms' density, which in a charged cell draws a harmless warning from VASP's mixer (BRMIX).", "definitions": "A positive shift is to a higher binding energy. It's that between two peaks of one sample, with one Fermi level, in the limit of few defects. A defect that moves the Fermi level also moves all the peaks together, which isn't counted. A charged defect's own potential is counted, with no screening by free carriers or by a nearby defect of the other sign. The initial-state part is from the Kohn–Sham core level in the ground state, and the screening part is the rest, which is negative where the electrons screen the hole better than at the reference. The final state is the one that an SCF with a closed shell reached, and there are no satellites, widths or intensities. Few atoms lie beside a dilute defect, so a shift doesn't show that its peak could be seen. A small v is a vacancy.", "lab_check": "This method missed its lab check, whose mark was a mean miss of 25%. On 36 shifts of a host's atom with one or two known bonds changed, r²SCAN's mean miss was 0.63 eV, or 56% of the measured shifts' mean size (59% in HSE06 and 52% in PBEsol). Of the 34 that were measured at 0.3 eV or more, it gave 33 the right sign and 1 almost no shift, but it gave the smaller shift of Si–H in silicon the wrong sign. All are lines of O, C, Si, Ge or As, so no metal's line was checked, and none was measured at a lone defect in a bulk crystal. They are of the same bond at a surface, at an interface or in a film, where its strain, screening and charge differ. Our shift was too large in 13 of the 14 where our defect was charged (mostly O–H), and too small in 15 of the 22 where it was neutral. On 6 shifts between two forms of a guest, mostly in heavily doped or implanted samples, r²SCAN's mean miss was 2.55 eV (89%), with every sign right. Most of that miss is from two shifts in SiO₂ between forms of opposite charge, which it made about 2.5 times too large.", "known_error": "In our tests in r²SCAN, a cell about twice as large moved 35 shifts at 16 charged defects by a mean 0.02 eV (1.5% of their mean size) and at most 0.08, and 12 shifts at 6 neutral ones by a mean 0.04 eV (6%) and at most 0.15, at a deep defect in silicon. A cutoff of 600 eV with harder PAW files for the light elements moved 20 shifts by a mean 0.01 eV (0.7%). Like atoms' core levels in the perfect cells differ by up to 0.04 eV, and mostly by under 0.01, so a shift of under 0.1 eV means little. Searching 47 defects again, with three times the random moves, found a state that was over 0.1 eV lower at 5 of their 154 stable charges (3%), all in oxides.", "notes": ["Sc's own line isn't given, as this defect is the reference for Sc's other forms in this crystal."], "lines": [{"line": "O 1s", "atom": "O2", "which": "the O whose bonds the defect changes most, or one of several such, which is on or near a site of its own, 2.0 Å from the nearest part of the defect", "neighbours_in_r²SCAN": "2 Ge at 1.84 Å and 1 Sc at 2.03 Å", "Bader_charge_in_r²SCAN_e": -1.32, "against": "the line of O in the perfect crystal", "shift_eV": {"r²SCAN": -0.99, "HSE06": -1.0, "PBEsol": -0.96}, "agreement_between_methods": "The three methods agree on the sign. They span 0.04 eV, or 4% of their mean size.", "parts_in_r²SCAN_eV": {"initial_state": -1.11, "screening": 0.12}, "alignment_and_images_included_in_r²SCAN_eV": -0.24, "reference_sites_in_r²SCAN": [{"neighbours": "3 Ge at 1.88 to 1.91 Å", "Bader_charge_e": -1.29}]}, {"line": "Ge 2p", "atom": "Ge9", "which": "of the Ge at and around the defect, the one with the largest initial-state shift, which is on or near a site of its own, 2.9 Å from the nearest part of the defect", "neighbours_in_r²SCAN": "6 O at 1.84 to 1.93 Å", "Bader_charge_in_r²SCAN_e": 2.59, "against": "the line of Ge in the perfect crystal", "shift_eV": {"r²SCAN": -0.51, "HSE06": -0.51, "PBEsol": -0.49}, "agreement_between_methods": "The three methods agree on the sign. They span 0.02 eV, or 4% of their mean size.", "parts_in_r²SCAN_eV": {"initial_state": -0.52, "screening": 0.01}, "alignment_and_images_included_in_r²SCAN_eV": -0.23, "reference_sites_in_r²SCAN": [{"neighbours": "6 O at 1.88 to 1.91 Å", "Bader_charge_e": 2.58}]}], "structure_in_r²SCAN": {"shape": "One Sc lies on a 6-fold site of Ge, with 6 O at 2.03 Å.", "largest_force_eV_per_Å": 0.02, "triplet_above_the_closed_shell_at_this_structure_and_k_point_eV": 3.35, "nearest_and_most_shifted_atoms": {"columns": "atom, x, y and z (Å from the defect's middle), Bader charge (e), and initial-state shift (eV; Ge 2p and O 1s) from its own site in the perfect crystal, or for one of the defect's own atoms from its reference", "rows": ["Sc1 0.000 0.000 0.000 +2.11 –", "O2 0.901 -0.901 1.577 -1.32 -1.11", "O3 0.901 -0.900 -1.576 -1.32 -1.11", "O4 -0.901 0.901 -1.576 -1.32 -1.11", "O5 -0.901 0.901 1.576 -1.32 -1.11", "O6 -1.434 -1.433 0.000 -1.30 -0.86", "O7 1.433 1.434 0.000 -1.30 -0.86", "Ge8 0.000 0.001 2.899 +2.59 -0.52", "Ge9 0.000 0.001 -2.899 +2.59 -0.52", "O10 3.046 -1.339 0.000 -1.30 -0.24", "O11 1.339 -3.046 0.000 -1.30 -0.24", "O12 -1.340 3.047 0.000 -1.30 -0.24", "O13 -3.047 1.340 0.000 -1.30 -0.24", "Ge14 2.198 -2.198 1.457 +2.58 -0.35", "Ge15 2.199 -2.198 -1.457 +2.58 -0.35", "Ge16 -2.199 2.199 1.457 +2.58 -0.35"]}, "primitive_cell_Å": ["0.0000 0.0000 2.8701", "4.4116 0.0000 0.0000", "0.0000 4.4116 0.0000"], "supercell_matrix": [[3, 0, 2], [-3, 2, 0], [-3, 0, 2]], "nearest_image_Å": 12.3}, "run_times": ["r²SCAN relaxation in VASP, with core levels and a triplet's single point (144 atoms): 836 s on 16 vCPUs (AMD EPYC).", "r²SCAN relaxation of the perfect cell in VASP, with core levels (144 atoms): 446 s on 16 vCPUs (AMD EPYC).", "r²SCAN single point in VASP, and its Bader charges in critic2, 2 runs (144 atoms): 415 to 471 s each on 16 vCPUs (AMD EPYC).", "r²SCAN single points without a core hole and with each, in VASP, from a semilocal warm-up, 3 runs (144 atoms): 334 to 905 s each on 16 vCPUs (AMD EPYC, Intel Xeon).", "HSE06 single point without a core hole, in VASP, from a semilocal warm-up, 2 runs (144 atoms): 1,205 to 1,291 s each on 16 vCPUs (AMD EPYC, Intel Xeon).", "HSE06 single point with a core hole, in VASP, from a semilocal warm-up, 4 runs (144 atoms): 765 to 1,411 s each on 16 vCPUs (AMD EPYC, Intel Xeon).", "PBEsol single points without a core hole and with each, in VASP, from a semilocal warm-up, 3 runs (144 atoms): 226 to 657 s each on 16 vCPUs (AMD EPYC).", "PBEsol single point without a core hole, in VASP, from a semilocal warm-up (144 atoms): 263 s on 16 vCPUs (AMD EPYC)."]}